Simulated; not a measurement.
{"formula": "Sr3Pd7B2", "space_group": "R-3m", "property": "relaxed structure and formation energy", "method": {"name": "r²SCAN", "program": "dft", "known_error": "On alloys and other crystals with few anions or none in our tests, it missed measured formation enthalpies by 0.05 eV per atom and volumes by 1.5% on average. Its competing phases and elements may have used any of our builds. Put on one zero, their energies agreed within 0.13 meV per atom in nine of ten, but about one magnetic run in fifty ended in another state."}, "notes": ["A learned potential took the relaxation's first steps, and DFT finished it. No distortion of lower symmetry was looked for, except any that an order of spins or orbitals brings, so the crystal may be unstable against one.", "The hull is built from a list of measured and predicted phases of these elements, in the same method. Most of those were relaxed by a learned potential and then loosely by DFT, which in a few left the potential's cell as it was.", "In our tests the cohesive energies of 22 transition metals missed by 0.4 eV per atom on average, and a compound carries its elements' errors in proportion.", "The states at the Fermi level are averaged over about 0.1 eV.", "A label such as Sr1 counts that element's sites, in the structure's order.", "Our list of phases has no other structure of this formula, so none was compared."], "values": {"formation_energy_eV_per_atom": -0.603, "energy_above_hull_meV_per_atom": 3, "cohesive_energy_eV_per_atom": 4.48, "band_gap_eV": 0.0, "states_at_fermi_level_per_eV_per_atom": 0.21, "unenhanced_sommerfeld_coefficient_mJ_per_K2_per_mol_of_atoms": 0.5, "density_g_per_cm3": 8.09, "volume_Å3_per_atom": 17.61, "magnetic_order": "none", "dimensions_of_bonding": 3, "is_polar": false, "nearest_neighbours_Å": {"Pd–B": 2.16, "Pd–Pd": 2.78, "Sr–Pd": 3.16}, "neighbours": {"Sr1": "12 Pd at 3.16 Å, 6 B at 3.24 Å and 2 Sr at 3.36 Å", "Sr2": "12 Pd (3 at 3.28, 3 at 3.36 and 6 at 3.38 Å) and 4 Sr (1 at 3.36 and 3 at 3.40 Å)", "Pd1": "6 Pd at 2.90 Å and 6 Sr at 3.28 Å [icosahedron]", "Pd2": "2 B at 2.16 and 2.20 Å (96° apart), 6 Pd at 2.78 to 2.93 Å and 5 Sr (2 at 3.16, 1 at 3.36 and 2 at 3.38 Å)", "B": "6 Pd (3 at 2.16 and 3 at 2.20 Å) and 3 Sr at 3.24 Å"}, "lowest_mixture_of_other_formulas": [{"formula": "SrPd2", "space_group": "Fd-3m", "share_of_atoms": 0.518, "formation_energy_eV_per_atom": -0.661, "structure_is_from": "the Materials Project"}, {"formula": "SrPd4B", "space_group": "Pnma", "share_of_atoms": 0.357, "formation_energy_eV_per_atom": -0.554, "structure_is_from": "the Materials Project"}, {"formula": "SrB6", "space_group": "Pm-3m", "share_of_atoms": 0.125, "formation_energy_eV_per_atom": -0.527, "structure_is_from": "the Materials Project"}], "energy_above_that_mixture_meV_per_atom": 3}, "structure": {"cell": {"a": 5.605, "c": 23.296}, "sites": [["Sr", "3a", 0, 0, 0], ["Sr", "6c", 0, 0, 0.1442], ["Pd", "3b", 0, 0, 0.5], ["Pd", "18h", 0.1654, 0.8346, 0.3962], ["B", "6c", 0, 0, 0.3314]], "relaxed_in": "r²SCAN", "before_relaxation": {"source": "a calculated one, made by putting other elements into a structure from the Materials Project or the Crystallography Open Database and relaxing it with the learned potential PET-OMat", "space_group": "R-3m", "cell": {"a": 5.655, "c": 23.438}, "sites": [["Sr", "3a", 0, 0, 0], ["Sr", "6c", 0, 0, 0.1439], ["Pd", "3b", 0, 0, 0.5], ["Pd", "18h", 0.1652, 0.8348, 0.3958], ["B", "6c", 0, 0, 0.3315]]}}, "notes_on_the_results": {"notes": ["The formation energy is relative to fcc Sr (ferromagnetic in r²SCAN, unlike the real metal; the moments lower that metal by about 8 meV per Sr atom), fcc Pd (ferromagnetic in r²SCAN, unlike the real metal; the moments lower that metal by about 10 meV per Pd atom) and α-rhombohedral B.", "The relaxed crystal is itself among the listed phases, one from OQMD.", "No lower state came from starting with parallel spins.", "It has no gap, as the valence and conduction bands overlap, by at least 0.57 eV."]}, "run_times": {"relaxation_and_ground_state": ["The learned potential PET-MAD, first guess at the structure, which DFT may not use (12 atoms): 10 s on 4 vCPUs (Intel Xeon).", "r²SCAN single point, 5 runs (12 atoms): from 11 s (196 k-points, light settings) to 20 s (500 k-points) on 4 vCPUs (AMD EPYC), summing to 79 s.", "r²SCAN relaxation (12 atoms, 196 k-points, 5 steps): 11 s on 16 vCPUs (AMD EPYC).", "r²SCAN single point with band energies, 2 runs (12 atoms, 196 k-points): 12 s (bands at 150 k-points) and 28 s (bands at 397 k-points) on 16 vCPUs (AMD EPYC).", "r²SCAN single point with band energies, 2 runs (12 atoms, 196 k-points): 10 s (bands at 7 k-points) and 15 s (bands at 23 k-points) on 4 vCPUs (AMD EPYC).", "Together these used 21 vCPU-minutes."]}}